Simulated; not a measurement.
{"formula": "SrGaF6", "space_group": "Fm-3m", "property": "magnetic ordering temperature, exchange couplings and magnons", "method": {"name": "r²SCAN linear response, with a classical Monte Carlo", "program": "The DFT code and UppASD 6.0.2"}, "notes": ["These values belong to the calculated collinear order, which may well not be the real one, and another order would have others.", "The spins are turned slightly, with all the electrons free to relax, and the energy is mapped on E = −Σ J e·e over pairs of unit vectors, so a positive J favours parallel spins.", "The Curie–Weiss temperature is much rougher than an ordering temperature, and can have the wrong sign where couplings compete.", "A coupling's neighbours are the number of such pairs that an atom of its first site has, on average.", "The remaining notes are on the crystal's structure and ground state.", "r²SCAN can give a metal moments that are too large, or that the real one lacks, and can choose the wrong order."], "caution": "Some of these results are doubtful; see the notes after them.", "structure": {"cell": {"a": 8.581}, "sites": [["Sr", "4a", 0, 0, 0], ["Ga", "4b", 0.5, 0.5, 0.5], ["F", "24e", 0.281, 0, 0]], "relaxed_in": "r²SCAN", "starting_structure": "a calculated one from the Alexandria database"}, "values": {"curie_temperature_K": 57, "mean_field_temperature_K": 126, "curie_weiss_temperature_K": 126, "model_keeps_the_order": true, "magnon_bandwidth_meV": 553, "spin_wave_stiffness_meV_Å2": 287, "exchange_stiffness_pJ_per_m": 0.73, "mean_spins_with_what_they_induce_μB": {"F": 0.17}, "chief_couplings": [{"pair": "F–F", "distance_Å": 2.66, "neighbours": 4, "J_meV": 4.4}, {"pair": "F–F", "distance_Å": 3.41, "neighbours": 4, "J_meV": 1.3}, {"pair": "F–F", "distance_Å": 3.76, "neighbours": 1, "J_meV": 10.4}, {"pair": "F–F", "distance_Å": 4.32, "neighbours": 4, "J_meV": 0.48}, {"pair": "F–F", "distance_Å": 5.27, "neighbours": 16, "J_meV": -0.36}, {"pair": "F–F", "distance_Å": 6.07, "neighbours": 8, "J_meV": 0.37}, {"pair": "F–F", "distance_Å": 6.07, "neighbours": 4, "J_meV": 0.12}]}, "ground_state": {"method": "r²SCAN", "program": "dft", "energy_above_hull_meV_per_atom": 187, "magnetic_order": "ferromagnetic", "kind_of_order_is_decided_in_this_method": false}, "notes_on_the_results": {"notes": ["No d or f shell in it has a moment of over 0.25 μB, so the model takes the atoms with the largest moments for its spins. Such moments needn't act as rigid spins, so its temperatures may be far off.", "An oxide or a halide without a gap is often a false metal, whose couplings can be far from the real crystal's.", "In this calculation it is a metal.", "All of one atom's couplings add up to: F +32.6 meV. The model fades them out between 12 and 24 Å, and each sum is of the faded ones, though the chief couplings are given whole.", "In the model this order is stable against every small turn, so no spiral, canting or other order lies lower.", "Moments this small change their size as they turn, which the model leaves out, so the temperatures may be wrong by a factor of two or more.", "The magnons are from linear spin-wave theory without anisotropy. The higher magnons would be broadened by the electrons' spin flips. The model holds these small moments at a fixed size, so its magnons may be far off.", "The response is on a k-mesh of 512 points, with a smearing of 0.1 eV.", "A metal's distant couplings converge slowly. In our test on 142 metals of up to 16 atoms, by the force theorem, a k-mesh 1.5 times as fine, with the couplings faded out by 36 Å, changed the mean-field temperature by a median 1%. It changed those stiffnesses and magnon speeds that we would give as values by a median 3%, and one in ten by over 14%, and it reversed the order's stability against small turns in 9 of the metals.", "The remaining notes are on the crystal's structure and ground state.", "The magnetic order is undecided, since the lowest states are too close to rank with confidence.", "The crystal's carriers and moments are those of holes in its anions' p bands. A functional without exact exchange spreads such holes too far, and so can a hybrid on the same symmetric structure. A real crystal would probably trap them, on single anions or in bonds between two, and not be a magnetic metal."]}, "run_times": {"this_property": ["r²SCAN single point (8 atoms, 5×5×5 k-mesh, spin-polarised, light settings): 8 s on 4 vCPUs (Intel Xeon).", "r²SCAN single point with exchange couplings (8 atoms, 8×8×8 k-mesh, spin-polarised): 4.5 min on 4 vCPUs (Intel Xeon).", "UppASD, classical Heisenberg Monte Carlo temperature scan with the model's ground state and spin waves (6 spins and 6,630 couplings per cell, supercells of some thousands of spins): 6.7 min on 4 vCPUs (AMD EPYC).", "Together these used 45 vCPU-minutes."]}}